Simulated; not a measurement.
{"formula": "Ti2NiAs", "space_group": "P2_1/m", "property": "relaxed structure and formation energy", "method": {"name": "r²SCAN", "program": "dft", "known_error": "On compounds other than oxides and halides in our tests, it missed measured formation enthalpies by 0.06 eV per atom and volumes by 1.6% on average. Its competing phases and elements may have used any of our builds. Put on one zero, their energies agreed within 0.13 meV per atom in nine of ten, but about one magnetic run in fifty ended in another state."}, "notes": ["A learned potential took the relaxation's first steps, and DFT finished it. No distortion of lower symmetry was looked for, except any that an order of spins or orbitals brings, so the crystal may be unstable against one.", "The hull is built from a list of measured and predicted phases of these elements, in the same method. Most of those were relaxed by a learned potential and then loosely by DFT, which in a few left the potential's cell as it was.", "In our tests the cohesive energies of 22 transition metals missed by 0.4 eV per atom on average, and a compound carries its elements' errors in proportion.", "The states at the Fermi level are averaged over about 0.1 eV.", "A label such as Ti1 counts that element's sites, in the structure's order.", "The formation energy is relative to ω-Ti (lower in r²SCAN than its usual form), ferromagnetic fcc Ni and black As (not its usual form).", "Our list of phases has no other structure of this formula, so none was compared."], "structure": {"cell": {"a": 4.995, "b": 3.566, "c": 7.084, "beta": 109.82}, "sites": [["Ti", "2e", 0.203, 0.25, 0.4219], ["Ti", "2e", 0.7316, 0.25, 0.9323], ["Ni", "2e", 0.1332, 0.25, 0.8028], ["As", "2e", 0.6297, 0.25, 0.2928]], "relaxed_in": "r²SCAN", "before_relaxation": {"source": "a calculated one from the Alexandria database", "space_group": "P2_1/m", "cell": {"a": 5.025, "b": 3.618, "c": 7.092, "beta": 110.59}, "sites": [["Ti", "2e", 0.2056, 0.25, 0.4212], ["Ti", "2e", 0.7318, 0.25, 0.9304], ["Ni", "2e", 0.1357, 0.25, 0.8046], ["As", "2e", 0.6311, 0.25, 0.2933]]}}, "values": {"formation_energy_eV_per_atom": -0.752, "energy_above_hull_meV_per_atom": 71, "cohesive_energy_eV_per_atom": 4.97, "band_gap_eV": 0.0, "states_at_fermi_level_per_eV_per_atom": 0.67, "unenhanced_sommerfeld_coefficient_mJ_per_K2_per_mol_of_atoms": 1.59, "density_g_per_cm3": 6.42, "volume_Å3_per_atom": 14.83, "magnetic_order": "none", "dimensions_of_bonding": 3, "is_polar": false, "nearest_neighbours_Å": {"Ni–As": 2.36, "Ti–Ni": 2.47, "Ti–As": 2.59}, "neighbours": {"Ti1": "4 As (1 at 2.59, 2 at 2.61 and 1 at 2.69 Å), 3 Ni (2 at 2.59 and 1 at 2.84 Å) and 6 Ti (2 at 3.17, 2 at 3.18 and 2 at 3.31 Å)", "Ti2": "4 Ni (1 at 2.47, 2 at 2.51 and 1 at 2.81 Å), 3 As (2 at 2.65 and 1 at 2.77 Å) and 6 Ti (2 at 3.09, 2 at 3.18 and 2 at 3.31 Å)", "Ni": "2 As at 2.36 Å and 7 Ti at 2.47 to 2.84 Å", "As": "2 Ni at 2.36 Å and 7 Ti at 2.59 to 2.77 Å"}, "shortest_distances_of_other_pairs_Å": {"Ni–Ni": 3.57}, "lowest_mixture_of_other_formulas": [{"formula": "Ti12As7", "space_group": "P-6", "share_of_atoms": 0.528, "formation_energy_eV_per_atom": -0.997, "structure_is_from": "our own calculations"}, {"formula": "TiNi3", "space_group": "P6_3/mmc", "share_of_atoms": 0.333, "formation_energy_eV_per_atom": -0.465, "structure_is_from": "the Materials Project"}, {"formula": "Ti3As2", "space_group": "Pnma", "share_of_atoms": 0.139, "formation_energy_eV_per_atom": -1.021, "structure_is_by_analogy": true}], "energy_above_that_mixture_meV_per_atom": 71}, "notes_on_the_results": {"notes": ["Through its 4 As, Ti1 shares edges with 5 Ti, and corners with 14 Ti (Ti–As–Ti 75 to 154°). Through its 3 As, Ti2 shares edges with 3 Ti, and corners with 12 Ti (Ti–As–Ti 75 to 154°). That count leaves out Ni.", "No lower state came from starting with parallel or opposed spins."]}, "run_times": {"relaxation_and_ground_state": ["The learned potential PET-OMat, first guess at the structure, which DFT may not use (8 atoms): 9 s on 4 vCPUs (AMD EPYC).", "r²SCAN single point, 9 runs (8 atoms): from 8 s (270 k-points, light settings) to 33 s (270 k-points, spin-polarised, light settings) on 4 vCPUs (AMD EPYC), summing to 2.5 min.", "r²SCAN single point, 5 runs: from 9 s (8 atoms, 756 k-points) to 19 s (16 atoms, 135 k-points, spin-polarised, light settings) on 16 vCPUs (AMD EPYC), summing to 75 s.", "r²SCAN relaxation (8 atoms, 324 k-points, 6 steps): 12 s on 16 vCPUs (AMD EPYC).", "r²SCAN single point with band energies (8 atoms, 378 k-points, bands at 516 k-points): 13 s on 16 vCPUs (AMD EPYC).", "Together these used 37 vCPU-minutes."]}}